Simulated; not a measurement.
{"formula": "ScPSe3S", "space_group": "P-1", "property": "point defect", "of": {"defect": "N on Se's site", "site": ["Se", "2i", 0.119, 0.5439, 0.787]}, "method": {"name": "r²SCAN+rVV10 supercell at one k-point, searched from several starting structures in PBEsol, corrected for its size, and set against HSE06's band edges", "program": "VASP 6.6.1, with our DFT code for the band edges and the permittivity, and pydefect 0.10.1 for the correction", "known_error": "Twenty-four acceptors' levels were 0.26 eV from measured ones on average, and mostly too deep, and localised holes were up to 0.8 eV too deep; formation energies were 0.5 eV off for Schottky and Frenkel pairs, nearly all in halides, and a like calculation of neutral oxygen vacancies was 0.8 eV off."}, "notes": ["N₂ is taken as no richer than at 1000 K and 1 bar, and all else is at 0 K.", "The remaining notes are on the crystal's structure and ground state.", "The gap in r²SCAN+rVV10 is typically 20 to 30% too narrow, by our tests."], "caution": "Some of these results are doubtful; see the notes after them.", "values": {"host_band_gap_eV": 2.0, "stable_charges": [1, 0, -1], "transition_levels": [{"charges": "+1/0", "above_valence_band_eV": null, "below_conduction_band_eV": null}, {"charges": "0/-1", "above_valence_band_eV": 0.64, "below_conduction_band_eV": 1.36, "kind": "hole localised at the defect"}], "formation_energy_with_fermi_level_at_valence_band_top_eV": {"+1": 1.51, "0": 1.94, "-1": 2.58}, "formation_energy_with_fermi_level_in_mid_gap_eV": 1.58, "growth_for_these_energies": {"favours_the_defect": "most", "chemical_potentials_from_elements_at_0_K_eV": {"N": -1.03, "Se": -0.01}, "in_equilibrium_with": ["N₂ gas at 1000 K and 1 bar", "solid P₂Se₇ (structure by analogy)", "solid P₂Se₃ (structure by analogy)"]}, "unpaired_electrons": {"+1": 0, "0": 1, "-1": 0}, "capture_of_a_carrier": {"charge_before": 0, "captures": "electron", "zero_phonon_line_eV": 1.37, "relaxation_energy_eV": 0.46, "mean_phonon_energy_meV": 33, "huang_rhys_factor": 13.9, "classical_barrier_to_nonradiative_capture_eV": 0.45, "emission_peak_if_radiative_eV": 0.91, "emission_width_at_300_K_eV": 0.38}}, "structure": {"cell": {"a": 6.499, "b": 6.728, "c": 6.955, "alpha": 84.63, "beta": 89.45, "gamma": 78.54}, "sites": [["Sc", "2i", 0.2114, 0.1869, 0.0653], ["P", "2i", 0.3133, 0.7764, 0.8094], ["Se", "2i", 0.0642, 0.0531, 0.7401], ["Se", "2i", 0.119, 0.5439, 0.787], ["Se", "2i", 0.4127, 0.2636, 0.374], ["S", "2i", 0.4138, 0.7886, 0.0874]], "relaxed_in": "r²SCAN+rVV10", "starting_structure": "a calculated one from the Open Quantum Materials Database"}, "ground_state": {"method": "r²SCAN+rVV10", "program": "our DFT code", "energy_above_hull_meV_per_atom": 5, "magnetic_order": "none"}, "notes_on_the_results": {"notes": ["Charges from +1 to −1 were calculated, in a supercell of 48 atoms whose images lie 10.5 Å apart. There, at one mean-value k-point, away from Γ, VASP relaxed twelve defect structures with PBEsol, and then, with r²SCAN+rVV10, the best at each charge that the defect held. A relaxation stops, often at its first step in the second functional, once it is predicted to gain under 4 meV more in the first or 8 meV in the second, and that gain is counted. One that runs out of steps may have up to 50 meV left. The size correction (after Kumagai and Oba) uses a static permittivity of 5.7 to 13.4 by axis. Of three sites it is on the one that is lowest at a charge of −1, by 0.26 and 0.57 eV in PBEsol. Its other charges were started only there, and on another site its levels may differ.", "Aligned by the mean electrostatic potential, HSE06's valence-band top lies 0.27 eV below r²SCAN+rVV10's, and its conduction-band bottom 0.31 eV above r²SCAN+rVV10's, whose gap is 1.42 eV with the supercell's settings. Unless it is said below, a deep level stays put while those edges move, so its depth changes by that edge's shift.", "The level (+1/0) isn't settled, since if the localised hole comes out too deep, it comes out too near the valence band. The crossing (+1/−1) doesn't depend on that, and lies 0.53 eV above the valence-band top. At the level (0/−1) the hole is localised on and around one Se (one with 1 P and 1 Sc neighbours). Its energy is taken from the orbital that it empties, in the distorted cell with that orbital filled, since r²SCAN would spread it out, and moves with the valence-band top from r²SCAN to HSE06.", "At a charge of −1, it has 1 P at 1.60 Å and 2 Sc at 2.12 to 2.19 Å, where Se had 1 P at 2.21 Å and 2 Sc at 2.78 to 2.91 Å, and lies 0.9 Å off the site. At a charge of +1, it has 1 P at 1.57 Å and 2 Sc at 2.13 to 2.18 Å, where Se had 1 P at 2.21 Å and 2 Sc at 2.78 to 2.91 Å, and lies 1.1 Å off the site, and one Se atom has moved 1.3 Å off its site, and one S and one Se have formed a bond of 2.24 Å. At a charge of 0 the defect has the localised hole. 43% of its orbital is on one Se, with 19% on one S nearby. The Se's bond to P, of 2.22 Å, lengthens by 0.04 Å, and its bond to Sc, of 2.64 Å, lengthens by 0.15 Å. The Se moves 0.18 Å relative to those neighbours.", "These energies put the crystal 5 meV per atom above its competing phases of other formulas, which is within the functional's error, so it is taken as level with them, which narrows the chemical potentials' range or fixes them.", "At a charge of 0 the defect can capture an electron from the conduction-band bottom, which frees 1.37 eV. The atoms then move, by 4.5 amu^½ Å in mass-weighted distance, and give 0.46 eV to phonons, so the emission peaks at 0.91 eV. Of that relaxation, 0.10 eV is the correction for the cell's size, mostly for the ions' polarisation beyond it. The motion and its forces are only those within the cell. By the forces that set off that motion, the phonons' mean energy is 33 meV, and so the Huang–Rhys factor is 14. That makes the band 0.29 eV wide at half its height in the cold, and 0.38 eV at 300 K. The two states' parabolas cross 0.45 eV up, which is the classical barrier to capture without light. Any error in HSE06's gap passes into these energies. Stiff modes rule the phonons' mean energy, so the Huang–Rhys factor is a lower bound. In our tests in GaN, this method's emission peaks were 0.15 to 0.9 eV too low.", "By this method a hole also traps itself in the perfect crystal, by 0.16 eV, so no more than the rest of its depth binds it to the defect.", "These numbers aren't settled, and are only for information. Counted from the valence-band top, the runs put the level (+1/0) at 0.43 eV.", "The charge 0 is stable by only 0.10 eV, which is within this method's error, so it may not be stable at all. Only the nearest neighbours are listed, so longer bonds may be left out."]}, "run_times": {"this_property": ["Our DFT code, r²SCAN single point (12 atoms, 36 k-points): 13 s on 4 vCPUs (AMD EPYC).", "Our DFT code, r²SCAN single point (12 atoms, 144 k-points): 13 s on 16 vCPUs (AMD EPYC).", "Our DFT code, r²SCAN single point with band energies (12 atoms, 36 k-points, bands at 101 k-points): 11 s on 16 vCPUs (AMD EPYC).", "Our DFT code, r²SCAN single point with band energies (12 atoms, 36 k-points, bands at 22 k-points): 18 s on 4 vCPUs (AMD EPYC).", "Our DFT code, HSE06 single point with band energies (12 atoms, 60 k-points, bands at 2 k-points): 2.8 min on 32 vCPUs (Intel Xeon).", "Our DFT code, r²SCAN single point with band energies (12 atoms, 72 k-points, bands at 4 k-points): 15 s on 4 vCPUs (AMD EPYC).", "Our DFT code, r²SCAN DFPT Γ-point phonons, permittivity and Born charges with their ground state (12 atoms, 60 k-points, further k-points of its own for the field's response): 69 s on 16 vCPUs (AMD EPYC).", "pydefect, finite-size charge corrections, 14 runs: 2 to 3 s each on 4 vCPUs (AMD EPYC), summing to 29 s.", "Its runs, timed or not, include those on the perfect crystal, and any on an element, but not those behind its hull of competing phases."]}}